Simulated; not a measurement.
{"formula": "CuAg2Zn9", "space_group": "P-1", "property": "relaxed structure and formation energy", "method": {"name": "r²SCAN", "program": "dft", "known_error": "On alloys and other crystals with few anions or none in our tests, it missed measured formation enthalpies by 0.05 eV per atom and volumes by 1.5% on average. Its competing phases and elements may have used any of our builds. Put on one zero, their energies agreed within 0.13 meV per atom in nine of ten, but about one magnetic run in fifty ended in another state."}, "notes": ["The hull is built from a list of measured and predicted phases of these elements, in the same method. Most of those were relaxed by a learned potential and then loosely by DFT, which in a few left the potential's cell as it was.", "In our tests the cohesive energies of 22 transition metals missed by 0.4 eV per atom on average, and a compound carries its elements' errors in proportion.", "The states at the Fermi level are averaged over about 0.1 eV.", "A label such as Zn1 counts that element's sites, in the structure's order.", "The formation energy is relative to fcc Cu, fcc Ag and hcp Zn.", "Our list of phases has no other structure of this formula, so none was compared."], "structure": {"cell": {"a": 4.362, "b": 6.548, "c": 6.814, "alpha": 96.88, "beta": 104.08, "gamma": 105.43}, "sites": [["Cu", "1a", 0, 0, 0], ["Ag", "2i", 0.3172, 0.4127, 0.2108], ["Zn", "1g", 0, 0.5, 0.5], ["Zn", "2i", 0.0847, 0.2993, 0.7906], ["Zn", "2i", 0.1339, 0.9011, 0.6702], ["Zn", "2i", 0.3938, 0.7877, 0.028], ["Zn", "2i", 0.5151, 0.7984, 0.4648]], "relaxed_in": "r²SCAN", "before_relaxation": {"source": "a calculated one from the Alexandria database", "space_group": "P-1", "cell": {"a": 4.501, "b": 6.633, "c": 6.944, "alpha": 96.92, "beta": 105.66, "gamma": 105.9}, "sites": [["Cu", "1a", 0, 0, 0], ["Ag", "2i", 0.3284, 0.4125, 0.2263], ["Zn", "1g", 0, 0.5, 0.5], ["Zn", "2i", 0.0919, 0.3172, 0.8094], ["Zn", "2i", 0.1226, 0.9135, 0.6681], ["Zn", "2i", 0.3891, 0.784, 0.0182], ["Zn", "2i", 0.4999, 0.8046, 0.4659]]}}, "values": {"formation_energy_eV_per_atom": 0.006, "energy_above_hull_meV_per_atom": 63, "cohesive_energy_eV_per_atom": 1.9, "band_gap_eV": 0.0, "states_at_fermi_level_per_eV_per_atom": 0.21, "unenhanced_sommerfeld_coefficient_mJ_per_K2_per_mol_of_atoms": 0.5, "density_g_per_cm3": 8.08, "volume_Å3_per_atom": 14.87, "magnetic_order": "none", "dimensions_of_bonding": 3, "is_polar": false, "nearest_neighbours_Å": {"Cu–Zn": 2.47, "Zn–Zn": 2.51, "Ag–Zn": 2.68}, "neighbours": {"Cu": "8 Zn at 2.47 to 2.70 Å and 2 Ag at 2.72 Å", "Ag": "11 Zn at 2.68 to 3.01 Å and 1 Cu at 2.72 Å", "Zn1": "6 Zn (2 at 2.51, 2 at 2.59 and 2 at 2.64 Å) and 4 Ag (2 at 2.76 and 2 at 3.01 Å)", "Zn2": "8 Zn at 2.51 to 3.17 Å, 1 Cu at 2.56 Å and 3 Ag (1 at 2.73, 1 at 2.79 and 1 at 2.90 Å)", "Zn3": "1 Cu at 2.51 Å, 9 Zn at 2.57 to 3.06 Å and 1 Ag at 2.79 Å", "Zn4": "2 Cu at 2.47 and 2.70 Å, 7 Zn at 2.55 to 3.17 Å and 3 Ag (1 at 2.71, 1 at 2.86 and 1 at 2.98 Å)", "Zn5": "8 Zn at 2.57 to 2.88 Å and 2 Ag at 2.68 and 2.80 Å"}, "shortest_distances_of_other_pairs_Å": {"Ag–Ag": 3.76}, "lowest_mixture_of_other_formulas": [{"formula": "AgZn5", "space_group": "P-62m", "share_of_atoms": 0.49, "formation_energy_eV_per_atom": -0.032, "structure_is_from": "OQMD"}, {"formula": "AgZn2", "space_group": "Fd-3m", "share_of_atoms": 0.255, "formation_energy_eV_per_atom": -0.048, "structure_is_by_analogy": true}, {"formula": "Cu17Zn35", "space_group": "P1", "share_of_atoms": 0.255, "formation_energy_eV_per_atom": -0.115, "structure_is_from": "the Materials Project"}], "energy_above_that_mixture_meV_per_atom": 63}, "notes_on_the_results": {"notes": ["DFT reaches this structure both by itself and after a learned potential has taken the relaxation's first steps. No distortion of lower symmetry was looked for, except any that an order of spins or orbitals brings, so the crystal may be unstable against one.", "No lower state came from starting with parallel spins."]}, "run_times": {"relaxation_and_ground_state": ["The learned potential PET-MAD, first guess at the structure, which DFT may not use (12 atoms): 12 s on 4 vCPUs (AMD EPYC).", "r²SCAN single point, 2 runs (12 atoms, 60 k-points, spin-polarised): 29 to 30 s each on 4 vCPUs (Intel Xeon).", "r²SCAN single point, 8 runs (12 atoms): from 7 s (200 k-points, light settings) to 30 s (576 k-points) on 16 vCPUs (Intel Xeon), summing to 2.5 min.", "r²SCAN relaxation, 5 runs (12 atoms): from 14 s (90 k-points, 7 steps) to 72 s (539 k-points, 9 steps) on 16 vCPUs (Intel Xeon), summing to 4.0 min.", "r²SCAN single point with band energies (12 atoms, 270 k-points, bands at 674 k-points): 26 s on 16 vCPUs (Intel Xeon).", "Together these used 1.9 vCPU-hours."]}}